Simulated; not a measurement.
{"formula": "RbHgSb", "space_group": "P6_3/mmc", "property": "Mössbauer parameters", "of": {"nucleus": "121Sb"}, "method": {"name": "r²SCAN+rVV10", "program": "dft", "known_error": "In our tests its isomer shifts missed 16 measured ones by 0.5 mm/s on average, and its quadrupole couplings missed 83 measured ones of various elements, three of them Sb's, by 10% in the median."}, "notes": ["The parameters are for atoms at rest. Velocities are for the γ ray of 37.13 keV. The coupling is eQVzz, for the ground level's tabulated quadrupole moment Q of −543 mb (Stone, IAEA, INDC(NDS)-0833, 2021).", "The isomer shift is against InSb, from the density at the nucleus by a straight line that is fitted to the measured shifts of 16 sites. In our tests that line put InSb itself at +0.47 mm/s, and not at zero. How well it ranks similar crystals hasn't been tested.", "Spin–orbit coupling is left out, which can move the gradients at and beside Hg and Sb. In our tests it moved some heavy elements' by next to nothing, and Bi's in Bi₂Se₃ by over half.", "The remaining notes are on the crystal's structure and ground state.", "The ground state's two gaps alone don't show whether spin–orbit coupling has inverted the bands."], "caution": "The crystal's structure or ground state is in some doubt; see the notes after the results.", "values": {"sites": {"Sb": {"isomer_shift_mm_per_s": 0.1, "quadrupole_coupling_mm_per_s": 14.42, "Vzz_1e21_V_per_m2": -32.9, "asymmetry": 0, "Vzz_axis": "along c"}}}, "structure": {"cell": {"a": 4.839, "c": 10.67}, "sites": [["Rb", "2a", 0, 0, 0], ["Hg", "2c", "1/3", "2/3", 0.25], ["Sb", "2d", "1/3", "2/3", 0.75]], "relaxed_in": "r²SCAN+rVV10", "starting_structure": "a calculated one, made by putting other elements into a structure from the Materials Project or the Crystallography Open Database and relaxing it with the learned potential PET-OMat"}, "ground_state": {"method": "r²SCAN+rVV10", "program": "dft", "energy_above_hull_meV_per_atom": 0, "magnetic_order": "none"}, "notes_on_the_results": {"notes": ["By Löwdin's projections, Sb's valence shell holds 1.82 s and 4.39 p electrons, of which the p orbital along the axis of Vzz holds 1.71 electrons, and the two across it 1.34 each on average. These counts move charge from anions to cations, so they compare only between sites with like neighbours, and to about 0.03 electron. In our tests such counts followed large changes of a gradient, but not always those of about 10%. In a few test crystals an s electron was worth about −19 mm/s of shift, and a p electron +1.", "The remaining notes are on the crystal's structure and ground state.", "The ground state's bands, in r²SCAN+rVV10, touch or overlap only slightly, and that functional can close a real gap."]}, "run_times": {"this_property": ["r²SCAN+rVV10 single point with electric field gradients (6 atoms, 2,312 k-points): 9 s on 16 vCPUs (Intel Xeon).", "r²SCAN+rVV10 single point with electric field gradients (6 atoms, 1,014 k-points): 23 s on 4 vCPUs (Intel Xeon).", "r²SCAN+rVV10 single point (6 atoms, 500 k-points): 20 s on 4 vCPUs (Intel Xeon).", "Together these used 5.3 vCPU-minutes."]}}